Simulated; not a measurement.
{"material": "amorphous Sn₅₆Zn₂₃Si₂₁ oxide", "family": "amorphous oxide semiconductors", "design": {"base": "Sn", "second": "Zn", "second_percent": 23, "third": "Si", "third_percent": 21, "fourth": null, "fourth_percent": 0}, "nominal_atomic_percent": {"O": 63.9, "Si": 7.58, "Sn": 20.22, "Zn": 8.3}, "method": "One cell of this glass, which learned potentials quenched from the melt and DFT then relaxed. One cell's values scatter about the glass's. Springs kept the hot anions from pairing. So fast a quench leaves more disorder than a real glass has, and the composition may really crystallise or unmix. VASP then calculated the cells in r²SCAN+rVV10 at one k-point, without spin. A cell counts as relaxed if no force is over 0.15 eV/Å. A learned potential proposes how the ions follow a strain or a field, and directions in which it slides are pinned. That can leave one cell's modulus a fifth too high. The moduli are Voigt's averages, an upper bound. Neighbours are counted within 1.32 times the cation's usual distance to its three nearest anions, and their means are over the cations. The mean bond length averages each kind of bond's median. The formation energy is from the elements' crystals and molecules, whose runs had their own cutoff and k-meshes, with no correction. The electrons' responses are plain r²SCAN's. ε∞ is from our DFT code, by perturbation theory on a 3×3×3 mesh, with the cells as VASP had relaxed them. The ions' part of κ is VASP's, with Born charges from a finite field at one k-point. The spectrum is VASP's, of independent electrons on a 3×3×3 mesh, with the empty bands raised by HSE06's shift. Tauc's line is fitted where α is 30,000 to 200,000 per cm, and no gap is given where it ends well below the cells' lowest transitions. The index is at 633 nm, from our DFT code's ε∞, with that spectrum's dispersion.", "check_against_measurements": {"summary": "Against measurements on dense films and bulk glasses of oxides and oxynitrides, this method's mean error, and its root-mean-square error in a change, were: density 1% low and 5% (45 cases); Young's modulus 18% low and 21% (29 cases); index 1% high and 3% (34 cases); dielectric constant κ 3% low and 37% (76 cases); Tauc gap 13% low and 23% (31 cases, and 1 with no value). Over amorphous materials of all sorts, they were 1% high and 2% for 50 bond lengths, and 1% high and 13% for 53 coordination numbers. No formation energy or thermal conductivity was compared. Those cases had ε∞ from VASP's finite field at one k-point, so the index and κ with our DFT code's ε∞ haven't been compared with measurements.", "properties": {"density": {"bar": "met", "least_change_taken_as_resolved": "12%"}, "Young's modulus": {"bar": "missed, with an error in a change of 21% (23% among films), against a bar of 11% and 64% for predicting no change", "least_change_taken_as_resolved": "26%"}, "refractive index": {"bar": "missed, with an error in a change of 4.1% among films, against a bar of 3.5% and 19% for predicting no change", "least_change_taken_as_resolved": "7%"}, "dielectric constant κ": {"bar": "missed, with an error in a change of 37% (45% among films), against a bar of 15% and 90% for predicting no change", "least_change_taken_as_resolved": "57%"}, "mean bond length": {"bar": "missed, with an error in a change of 2.7% among films, against a bar of 2% and 22% for predicting no change", "least_change_taken_as_resolved": "4%"}, "mean coordination number": {"bar": "missed, with an error in a change of 13% (15% among films), against a bar of 10% and 69% for predicting no change", "least_change_taken_as_resolved": "17%"}}}, "atoms_in_the_cell": {"O": 62, "Si": 7, "Sn": 20, "Zn": 8}, "density_g_per_cm3": 5.762, "youngs_modulus_gpa": 95.01, "mean_coordination": 5.057, "mean_bond_length_angstrom": 1.983, "formation_energy_ev_per_atom": -1.942, "static_dielectric_constant": 14.023, "refractive_index": 2.039, "tauc_gap_ev": 2.414, "bulk_modulus_gpa": 106.538, "shear_modulus_gpa": 35.153, "electronic_dielectric_constant": 3.974, "hse06_gap_between_levels_at_gamma_ev": 2.194, "failures": [], "structure_from_the_learned_potential": {"cubic_cell_side_angstrom": 10.566, "positions_angstrom": {"O": [[10.041, 5.535, 0.732], [4.865, 7.435, 3.595], [4.142, 3.384, 9.583], [0.952, 2.887, 9.625], [9.124, 8.152, 4.61], [0.245, 5.916, 5.911], [2.024, 6.662, 1.219], [3.47, 7.028, 6.344], [0.958, 8.349, 7.013], [10.452, 4.927, 8.427], [3.293, 8.125, 9.799], [10.07, 2.692, 7.247], [1.996, 3.705, 7.312], [6.243, 7.619, 0.501], [4.554, 0.206, 10.236], [6.581, 0.349, 4.399], [2.351, 5.672, 9.403], [1.119, 10.496, 9.443], [8.572, 2.039, 4.835], [6.388, 5.642, 5.271], [6.95, 0.358, 0.797], [4.498, 4.4, 6.432], [5.471, 5.002, 2.743], [5.336, 2.153, 1.413], [9.168, 0.613, 8.822], [6.422, 4.378, 0.305], [0.139, 7.352, 9.612], [1.134, 0.466, 6.387], [9.135, 8.613, 8.115], [6.708, 9.564, 8.621], [6.531, 1.956, 9.229], [4.766, 10.234, 2.327], [8.882, 2.868, 10.115], [3.125, 1.913, 3.722], [7.949, 3.092, 2.329], [8.294, 6.649, 6.849], [6.093, 2.855, 4.746], [4.371, 5.953, 0.413], [8.56, 4.627, 5.163], [10.466, 7.722, 2.355], [3.164, 4.45, 4.269], [4.033, 9.804, 7.708], [0.769, 2.612, 4.732], [0.166, 4.793, 3.363], [1.708, 7.23, 3.895], [9.48, 10.548, 0.867], [2.229, 0.932, 1.109], [8.071, 5.952, 2.879], [8.75, 8.17, 0.607], [3.425, 9.71, 4.687], [0.233, 2.658, 1.796], [7.42, 4.202, 7.536], [9.203, 10.326, 6.234], [8.259, 6.273, 9.511], [6.994, 1.381, 6.851], [4.228, 1.594, 6.759], [10.446, 10.44, 3.402], [5.098, 6.185, 8.314], [2.249, 9.092, 1.915], [7.151, 8.777, 2.902], [2.556, 4.009, 1.437], [6.16, 8.609, 5.867]], "Si": [[3.01, 6.724, 10.491], [5.31, 0.496, 1.065], [7.599, 5.264, 6.355], [7.088, 1.581, 5.238], [0.625, 3.519, 8.161], [1.573, 7.746, 2.342], [9.457, 6.802, 10.482]], "Sn": [[10.262, 0.959, 5.007], [3.608, 4.609, 8.187], [4.362, 5.953, 4.976], [6.395, 6.96, 2.324], [0.457, 1.293, 0.307], [8.039, 8.674, 6.342], [6.335, 6.085, 9.827], [7.236, 2.495, 0.542], [10.378, 6.795, 7.708], [10.167, 6.543, 4.094], [9.111, 9.263, 2.518], [7.135, 4.292, 3.686], [5.39, 9.379, 4.144], [0.075, 10.045, 7.807], [5.399, 0.547, 8.305], [4.456, 3.977, 0.906], [1.696, 3.33, 3.089], [4.028, 2.84, 5.254], [8.177, 9.769, 9.948], [8.242, 2.417, 8.19]], "Zn": [[4.249, 7.959, 7.959], [10.397, 4.022, 5.58], [2.717, 9.879, 10.512], [2.205, 8.231, 5.501], [2.783, 0.145, 2.85], [1.104, 4.622, 0.116], [3.01, 0.128, 6.358], [9.518, 4.127, 1.877]]}}, "structure_relaxed_by_dft": {"cubic_cell_side_angstrom": 10.56, "positions_angstrom": {"O": [[10.052, 5.531, 0.74], [4.859, 7.423, 3.572], [4.148, 3.372, 9.595], [0.96, 2.879, 9.613], [9.101, 8.149, 4.603], [0.223, 5.918, 5.911], [2.033, 6.655, 1.217], [3.457, 7.04, 6.337], [0.942, 8.336, 7.012], [10.449, 4.914, 8.41], [3.305, 8.127, 9.791], [10.064, 2.68, 7.234], [2.011, 3.691, 7.305], [6.256, 7.611, 0.47], [4.547, 0.217, 10.228], [6.563, 0.337, 4.408], [2.357, 5.67, 9.383], [1.113, 10.487, 9.448], [8.568, 2.02, 4.81], [6.361, 5.643, 5.257], [6.947, 0.348, 0.794], [4.491, 4.405, 6.426], [5.46, 4.98, 2.722], [5.338, 2.15, 1.419], [9.149, 0.607, 8.814], [6.438, 4.369, 0.298], [0.161, 7.344, 9.607], [1.135, 0.457, 6.391], [9.118, 8.601, 8.125], [6.701, 9.563, 8.604], [6.533, 1.963, 9.23], [4.757, 10.219, 2.324], [8.896, 2.854, 10.118], [3.133, 1.918, 3.717], [7.944, 3.075, 2.334], [8.264, 6.651, 6.842], [6.082, 2.844, 4.734], [4.379, 5.948, 0.399], [8.525, 4.602, 5.176], [10.469, 7.727, 2.362], [3.153, 4.461, 4.259], [4.035, 9.803, 7.698], [0.778, 2.607, 4.732], [0.161, 4.79, 3.376], [1.725, 7.224, 3.895], [9.477, 10.549, 0.877], [2.228, 0.957, 1.119], [8.061, 5.939, 2.866], [8.756, 8.162, 0.618], [3.416, 9.716, 4.686], [0.23, 2.677, 1.791], [7.4, 4.212, 7.556], [9.196, 10.312, 6.231], [8.28, 6.271, 9.499], [6.999, 1.385, 6.847], [4.237, 1.613, 6.774], [10.453, 10.43, 3.412], [5.114, 6.177, 8.291], [2.256, 9.089, 1.908], [7.139, 8.772, 2.887], [2.564, 4.011, 1.443], [6.136, 8.59, 5.857]], "Si": [[3.016, 6.723, 10.476], [5.304, 0.495, 1.068], [7.563, 5.265, 6.354], [7.082, 1.576, 5.232], [0.634, 3.507, 8.146], [1.584, 7.741, 2.339], [9.471, 6.802, 10.485]], "Sn": [[10.262, 0.959, 5.017], [3.62, 4.593, 8.191], [4.336, 5.962, 4.969], [6.393, 6.955, 2.301], [0.455, 1.303, 0.311], [8.015, 8.676, 6.344], [6.355, 6.062, 9.798], [7.243, 2.485, 0.549], [10.345, 6.785, 7.711], [10.178, 6.554, 4.097], [9.108, 9.265, 2.522], [7.125, 4.286, 3.679], [5.374, 9.363, 4.13], [0.072, 10.031, 7.812], [5.39, 0.558, 8.306], [4.468, 3.98, 0.93], [1.694, 3.327, 3.086], [4.023, 2.846, 5.254], [8.164, 9.751, 9.948], [8.24, 2.423, 8.188]], "Zn": [[4.25, 7.956, 7.948], [10.376, 4.022, 5.556], [2.717, 9.881, 10.506], [2.191, 8.258, 5.505], [2.764, 0.145, 2.856], [1.115, 4.612, 0.119], [3.01, 0.149, 6.366], [9.499, 4.14, 1.883]]}}, "run_times": ["r²SCAN response to a field in our DFT code, 4 runs (97 to 102 atoms): 28 to 34 s each on one H100."]}